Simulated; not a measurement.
{"formula": "CuF2", "space_group": "P2_1/c", "property": "relaxed structure and ground state", "method": {"name": "r²SCAN+D3", "program": "dft", "in_general": "The crystal is relaxed with density functional theory in a plane-wave PAW code, using r²SCAN+D3, with spin. That is r²SCAN, a meta-GGA functional, with the D3(BJ) correction for dispersion forces. DFT starts from a learned potential's guess (PET-MAD or PET-OMat) where that lies near the starting structure, and from the starting structure too where the guess goes far. A few collinear magnetic orders are tried wherever a moment survives, and the relaxation keeps the starting symmetry unless such an order lowers it. All this is at 0 K, for perfectly ordered crystals, without zero-point energy, spin–orbit coupling or a Hubbard U. D3 adds an attraction between pairs of atoms, whose strength goes by their elements and their numbers of neighbours. It is used with Becke–Johnson damping and without its three-body term. D4 has one, but its pair terms differ too, since they depend on charges and have other fitted numbers. In the binding between layers, chains or molecules, that difference outweighed the triples in about half of 38 crystals that we compared. For some elements the pairs' strength can change abruptly with the number of neighbours, which put steps of up to 75 meV per atom in the energies of their measured crystals as we scaled the cells. Such steps turned up with Cr, Mn, Fe, Co, Ni, Ge, Mo, Tc, Ru, Pd, In, Sn, W, Re, Tl and Pb, though seldom with some of them."}, "values": {"volume_Å3_per_atom": 11.34, "density_g_per_cm3": 4.95, "formation_energy_eV_per_atom": -1.807, "band_gap_eV": 1.34, "least_direct_gap_eV": 1.53, "magnetic_order": "antiferromagnetic", "net_spin_moment_μB_per_formula_unit": 0.0, "largest_atomic_spin_moment_μB": 0.74}, "structure": {"cell": {"a": 3.314, "b": 4.513, "c": 5.294, "beta": 120.73}, "sites": [["Cu", "2a", 0, 0, 0], ["F", "4e", 0.2502, 0.1981, 0.7899]], "relaxed_in": "r²SCAN+D3", "starting_structure": "a measured one from the Crystallography Open Database", "before_relaxation": {"space_group": "P2_1/c", "cell": {"a": 3.309, "b": 4.569, "c": 5.362, "beta": 121.11}, "sites": [["Cu", "2a", 0, 0, 0], ["F", "4e", 0.2558, 0.2032, 0.7951]]}}, "measured": ["Measured at an unlisted temperature: a = 3.309 Å, b = 4.569 Å, c = 5.362 Å and β = 121.11° (Fischer et al., Journal of Physics and Chemistry of Solids 35, 1683, 1974; COD 1533167). The relaxed volume is 1.9% smaller. In the measured cell, the relaxed fractional coordinates put every atom within 0.04 Å of its measured place."], "notes_on_the_results": {"notes": ["Relaxed CuF₂: space group P2_1/c, 6 atoms in the primitive cell, 11.34 Å³ per atom, 4.95 g/cm³", "Neighbours: Cu has 6 F (2 at 1.90, 2 at 1.91 and 2 at 2.32 Å) [CuF₆ octahedron, uneven bonds, angles 77 to 103°]. F has 3 Cu (1 at 1.90, 1 at 1.91 and 1 at 2.32 Å, the nearest two 132° apart). The shortest Cu–Cu distance is 3.31 Å.", "The strongest bonds, judged by their lengths, form a three-dimensional network, which would be layers without the Cu–F bonds of 2.32 Å or more.", "Formation energy: −1.807 eV per atom, from fcc Cu (space group Fm-3m) and F₂ molecules.", "Magnetism: antiferromagnetic, with no net moment. Spins are opposed in all of the Cu–Cu pairs at 3.31 Å and in all at 3.48 Å. The spins form alternating (1 0 −2) layers, 2.5 Å apart. The moments within atomic spheres, whose radii are about 0.4 of each atom's shortest bond and so grow with it, are Cu ±0.74 μB.", "This is the lowest state found from 11 collinear starts. On the structure relaxed from parallel spins, rougher runs with fewer k-points give the states these energies in meV per Cu, by the share of Cu–Cu pairs that are opposed: this order (all at 3.32 Å, all at 3.47 Å and none at 4.48 Å), −24; none at 3.32 Å, all at 3.47 Å and none at 4.48 Å, −18.0; none at 3.32 Å, half at 3.47 Å and all at 4.48 Å, −11.9; none at 3.32 Å, half at 3.47 Å and none at 4.48 Å, −11.5; parallel, 0. With each relaxed and with the full k-points, this state lies 26 meV per Cu below parallel spins. The list leaves out further states, from −7.6 up.", "Band gap (r²SCAN+D3): 1.34 eV, indirect. The least direct gap is 1.53 eV. That is in the zone of the magnetic cell, which is twice as large as the crystal's primitive cell and folds its bands."]}, "run_times": {"this_calculation": ["r²SCAN+D3 single point, 17 runs: from 5 s (6 atoms, 160 k-points, light settings) to 17 s (6 atoms, 576 k-points, spin-polarised) on 4 vCPUs (AMD EPYC), summing to 2.2 min.", "r²SCAN+D3 single point, 2 runs (12 atoms, spin-polarised): 10 s (96 k-points, light settings) and 11 s (294 k-points) on 16 vCPUs (Intel Xeon).", "r²SCAN+D3 relaxation, 2 runs (spin-polarised): 10 s (12 atoms, 72 k-points, 6 steps) and 11 s (6 atoms, 280 k-points, 9 steps) on 16 vCPUs.", "r²SCAN+D3 single point with band energies, 2 runs (12 atoms, 294 k-points, spin-polarised): 8 s (bands at 15 k-points) and 18 s (bands at 153 k-points) on 16 vCPUs.", "s-dftd3, D3 dispersion energies at several volumes (6 atoms): 1 s on 4 vCPUs (AMD EPYC).", "Together these used 27 vCPU-minutes."]}}